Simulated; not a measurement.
{"formula": "Ca2InGe", "space_group": "Amm2", "property": "Bader charges", "method": {"name": "r²SCAN, with Bader's analysis of the density", "program": "our DFT code", "known_error": "In our tests on over 100 crystals, our DFT code's and VASP's mean charges of an element differed by 0.01 e in the median, and by about 0.3 e at most, in perchlorates, where our DFT code's match a calculation with all the electrons."}, "notes": ["A Bader charge is not an oxidation state: in a salt it's usually smaller, and in an alloy it also counts how the atoms share the space.", "Our own script averages the atoms' charges, and gives any maximum of the density on a bond between two like atoms of a non-metal or metalloid to those atoms.", "Electrons between the atoms, as in an electride, count as an atom's unless the density has a maximum there."], "structure": {"cell": {"a": 4.319, "b": 4.548, "c": 11.336}, "sites": [["Ca", "2a", 0, 0, 0], ["Ca", "2b", 0.5, 0, 0.2796], ["In", "2a", 0, 0, 0.709], ["Ge", "2b", 0.5, 0, 0.5581]], "relaxed_in": "r²SCAN", "starting_structure": "a calculated one from the Open Quantum Materials Database"}, "values": {"mean_charges_e": {"Ca": 1.37, "In": -1.11, "Ge": -1.62}, "mean_basin_volumes_Å3": {"Ca": 16.0, "In": 40.0, "Ge": 39.4}}, "ground_state": {"method": "r²SCAN", "program": "our DFT code", "energy_above_hull_meV_per_atom": 18, "magnetic_order": "none"}, "run_times": {"this_property": ["Our DFT code, r²SCAN single point with Bader charges (4 atoms, 1,944 k-points): 48 s on 4 vCPUs (AMD EPYC)."]}}